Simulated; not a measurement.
{"formula": "W2Rh9Cu", "space_group": "P4/mmm", "property": "plasma frequency and Fermi velocity", "method": {"name": "r²SCAN", "program": "The DFT code and BoltzTraP2 26.3.1", "known_error": "In our tests on 28 metals, its plasma frequencies missed the measured ones by 13% in the median and were mostly too high, most of all in the magnets Fe and FeSn, at 1.7 and 2.6 times the measured."}, "notes": ["BoltzTraP2 interpolated the bands from 767 irreducible k-points. The sums over the Fermi surface are at 300 K, without spin–orbit coupling. The plasma frequency is Drude's, unscreened. All electrons are taken to have one mean free path λ, which isn't calculated. Correlations that make electrons heavier are left out."], "structure": {"cell": {"a": 3.824, "c": 11.369}, "sites": [["W", "2g", 0, 0, 0.3249], ["Rh", "1c", 0.5, 0.5, 0], ["Rh", "2e", 0, 0.5, 0.5], ["Rh", "2h", 0.5, 0.5, 0.3345], ["Rh", "4i", 0, 0.5, 0.1684], ["Cu", "1a", 0, 0, 0]], "relaxed_in": "r²SCAN", "starting_structure": "a calculated one from the Alexandria database"}, "values": {"plasma_frequency_eV": 5.01, "rms_fermi_velocity_1e5_m_per_s": 4.65, "resistivity_times_mean_free_path_1e-16_ohm_m2": 9.52, "lowest_plasma_frequency_eV": 3.84, "highest_plasma_frequency_eV": 5.51, "resistivity_times_mean_free_path_along_best_axis_1e-16_ohm_m2": 7.91, "resistivity_times_mean_free_path_along_worst_axis_1e-16_ohm_m2": 16.1}, "ground_state": {"method": "r²SCAN", "program": "dft", "energy_above_hull_meV_per_atom": 12, "magnetic_order": "none"}, "notes_on_the_results": {"notes": ["The plasma frequency is 5.51 eV in the ab plane and 3.84 along c, with a root mean square of 5.01. On their own k-mesh, these sums have 0.62 states per eV and atom at the Fermi level.", "The resistivity times λ is 7.91 × 10⁻¹⁶ Ω m² in the ab plane and 16.1 along c, with a harmonic mean of 9.52."]}, "run_times": {"this_property": ["r²SCAN single point with band energies (12 atoms, 256 k-points, bands at 56 k-points): 31 s on 4 vCPUs (Intel Xeon).", "r²SCAN single point with band energies, 6 runs (12 atoms, 256 k-points): from 7 s (bands at 126 k-points) to 22 s (bands at 320 k-points) on 16 vCPUs (AMD EPYC), summing to 91 s.", "BoltzTraP2, band interpolation and Boltzmann transport, 4 runs (12 atoms): from 4 s (12 bands, 56 irreducible k-points) to 9 s (13 bands, 767 irreducible k-points) on 4 vCPUs (AMD EPYC), summing to 23 s.", "Together these used 28 vCPU-minutes."]}}